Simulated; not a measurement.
{"formula": "Ba2Pt4Bi3Sb", "space_group": "P-4m2", "property": "relaxed structure and formation energy", "method": {"name": "r²SCAN+rVV10", "program": "dft"}, "notes": ["A learned potential took the relaxation's first steps, and DFT finished it. No distortion of lower symmetry was looked for, except any that an order of spins or orbitals brings, so the crystal may be unstable against one.", "The values with spin–orbit coupling rest on a further run, with no atom moved. All the others leave it out. In our tests on four compounds of Pb, formation energies lay 0.12 eV per atom below measured enthalpies on average without the coupling, and 0.03 below with it.", "The hull is built from a list of measured and predicted phases of these elements, in the same method. Most of those were relaxed by a learned potential and then loosely by DFT, which in a few left the potential's cell as it was.", "In our tests the cohesive energies of 22 transition metals missed by 0.4 eV per atom on average, and a compound carries its elements' errors in proportion.", "Without spin–orbit coupling, which lowers free atoms of Tl, Pb, Bi and Po, the cohesive energy is too high.", "The states at the Fermi level are averaged over about 0.1 eV.", "A label such as Pt1 counts that element's sites, in the structure's order.", "The formation energy is relative to bcc Ba, fcc Pt, rhombohedral Bi and rhombohedral Sb.", "Our list of phases has no other structure of this formula, so none was compared."], "values": {"formation_energy_eV_per_atom": -0.714, "energy_above_hull_meV_per_atom": 34, "cohesive_energy_eV_per_atom": 4.65, "band_gap_eV": 0.0, "states_at_fermi_level_per_eV_per_atom": 0.52, "unenhanced_sommerfeld_coefficient_mJ_per_K2_per_mol_of_atoms": 1.22, "density_g_per_cm3": 11.71, "volume_Å3_per_atom": 25.58, "magnetic_order": "none", "formation_energy_with_spin_orbit_eV_per_atom": -0.639, "band_gap_with_spin_orbit_eV": 0.0, "states_at_fermi_level_with_spin_orbit_per_eV_per_atom": 0.55, "dimensions_of_bonding": 3, "is_polar": false, "nearest_neighbours_Å": {"Pt–Bi": 2.74, "Pt–Sb": 2.74, "Ba–Pt": 3.57}, "neighbours": {"Ba": "9 Pt (4 at 3.57, 4 at 3.78 and 1 at 3.96 Å), 7 Bi (2 at 3.67, 4 at 3.69 and 1 at 3.91 Å) and 2 Sb at 3.67 Å", "Pt1 and Pt2": "4 Bi at 2.78 Å, 4 Pt at 3.47 Å and 4 Ba at 3.57 Å", "Pt3": "3 Bi (2 at 2.74 and 1 at 2.77 Å), 2 Sb at 2.74 Å and 5 Ba (4 at 3.78 and 1 at 3.96 Å)", "Bi1": "4 Pt at 2.74 Å, 4 Sb at 3.47 Å and 4 Ba at 3.67 Å", "Bi2": "5 Pt (1 at 2.77 and 4 at 2.78 Å) and 5 Ba (4 at 3.69 and 1 at 3.91 Å)", "Sb": "4 Pt at 2.74 Å, 4 Bi at 3.47 Å and 4 Ba at 3.67 Å"}, "lowest_mixture_of_other_formulas": [{"formula": "BaPt2Bi2", "space_group": "P2_1/m", "share_of_atoms": 0.5, "formation_energy_eV_per_atom": -0.691, "structure_is_by_analogy": true}, {"formula": "BaPt2BiSb", "space_group": "P2_1/m", "share_of_atoms": 0.5, "formation_energy_eV_per_atom": -0.805, "structure_is_from": "OQMD"}], "energy_above_that_mixture_meV_per_atom": 34}, "structure": {"cell": {"a": 4.902, "c": 10.646}, "sites": [["Ba", "2g", 0, 0.5, 0.2435], ["Pt", "1a", 0, 0, 0], ["Pt", "1b", 0.5, 0.5, 0], ["Pt", "2g", 0, 0.5, 0.6159], ["Bi", "1c", 0.5, 0.5, 0.5], ["Bi", "2g", 0, 0.5, 0.8762], ["Sb", "1d", 0, 0, 0.5]], "relaxed_in": "r²SCAN+rVV10", "before_relaxation": {"source": "a calculated one from the Alexandria database", "space_group": "P-4m2", "cell": {"a": 4.989, "c": 10.74}, "sites": [["Ba", "2g", 0, 0.5, 0.2425], ["Pt", "1a", 0, 0, 0], ["Pt", "1b", 0.5, 0.5, 0], ["Pt", "2g", 0, 0.5, 0.6137], ["Bi", "1c", 0.5, 0.5, 0.5], ["Bi", "2g", 0, 0.5, 0.876], ["Sb", "1d", 0, 0, 0.5]]}}, "notes_on_the_results": {"notes": ["No lower state came from starting with parallel or opposed spins."], "on_the_method": {"known_error": "On compounds with a large volume per atom in our tests, it missed measured formation enthalpies by 0.06 eV per atom and volumes by 1.7% on average. Its competing phases and elements may have used any of our builds. Put on one zero, their energies agreed within 0.13 meV per atom in nine of ten, but about one magnetic run in fifty ended in another state."}}, "run_times": {"relaxation_and_ground_state": ["The learned potential PET-MAD, first guess at the structure, which DFT may not use (10 atoms): 8 s on 4 vCPUs (AMD EPYC).", "r²SCAN+rVV10 single point, 9 runs (10 atoms): from 14 s (128 k-points, light settings) to 33 s (384 k-points) on 4 vCPUs (AMD EPYC), summing to 3.4 min.", "r²SCAN+rVV10 single point, 2 runs (20 atoms, 64 k-points, spin-polarised, light settings): 15 to 17 s each on 16 vCPUs (AMD EPYC).", "r²SCAN+rVV10 relaxation (10 atoms, 144 k-points, 5 steps): 13 s on 16 vCPUs (AMD EPYC).", "r²SCAN+rVV10 single point with band energies (10 atoms, 192 k-points, bands at 101 k-points): 19 s on 16 vCPUs (AMD EPYC).", "r²SCAN+rVV10 single point with density of states (10 atoms, 72 k-points, 576-point k-mesh for the density of states): 16 s on 16 vCPUs (AMD EPYC).", "r²SCAN+rVV10+SOC single point with density of states (10 atoms, 72 k-points, 576-point k-mesh for the density of states): 44 s on 16 vCPUs (AMD EPYC).", "Together these used 47 vCPU-minutes."]}}